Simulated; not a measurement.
{"formula": "K2Se", "space_group": "Fm-3m", "property": "relaxed structure and ground state", "method": {"name": "PBEsol", "program": "dft", "in_general": "The crystal is relaxed with density functional theory in a plane-wave PAW code, using PBEsol, a GGA functional, with spin. DFT starts from a learned potential's guess (PET-MAD or PET-OMat) where that lies near the starting structure, and from the starting structure too where the guess goes far. A few collinear magnetic orders are tried wherever a moment survives, and the relaxation keeps the starting symmetry unless such an order lowers it. All this is at 0 K, for perfectly ordered crystals, without zero-point energy, spin–orbit coupling, a Hubbard U or long-range dispersion forces."}, "structure": {"cell": {"a": 7.611}, "sites": [["K", "8c", 0.25, 0.25, 0.25], ["Se", "4a", 0, 0, 0]], "relaxed_in": "PBEsol", "starting_structure": "a measured one from the Crystallography Open Database", "before_relaxation": {"space_group": "Fm-3m", "cell": {"a": 7.676}, "sites": [["K", "8c", 0.25, 0.25, 0.25], ["Se", "4a", 0, 0, 0]]}}, "values": {"volume_Å3_per_atom": 36.74, "density_g_per_cm3": 2.37, "formation_energy_eV_per_atom": -1.09, "band_gap_eV": 2.11, "least_direct_gap_eV": 2.27, "magnetic_order": "none"}, "measured": ["Measured at an unlisted temperature: a = 7.676 Å (Zintl et al., Zeitschrift für Elektrochemie und angewandte physikalische Chemie 40, 588, 1934; COD 1011376). Cells that old were often given in kX units, and so may be 0.2% too short. The relaxed volume is 2.5% smaller."], "notes_on_the_results": {"notes": ["Relaxed K₂Se: space group Fm-3m, 3 atoms in the primitive cell, 36.74 Å³ per atom, 2.37 g/cm³", "Neighbours: K has 4 Se at 3.30 Å [KSe₄ tetrahedron]. Se has 8 K at 3.30 Å [SeK₈ cube]. The shortest K–K distance is 3.81 Å.", "Formation energy: −1.090 eV per atom, from bcc K (space group Im-3m) and trigonal Se (space group P3_121).", "Magnetism: no moments survive from a start with parallel spins.", "Band gap (PBEsol): 2.11 eV, indirect, from X to Γ. The least direct gap is 2.27 eV, at Γ."]}, "run_times": {"this_calculation": ["PBEsol single point (3 atoms, 5×5×5 k-mesh, spin-polarised): 3 s on 4 vCPUs (Intel Xeon).", "PBEsol relaxation, 2 runs (3 atoms): 2 s (7×7×7 k-mesh, 2 steps) and 3 s (5×5×5 k-mesh, 5 steps) on 4 vCPUs.", "PBEsol single point with band energies, 2 runs (3 atoms, 5×5×5 k-mesh): 1 s (bands at 30 k-points) and 1 s (bands at 5 k-points) on 4 vCPUs.", "Together these used 40 vCPU-seconds."]}}